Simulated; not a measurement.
{"formula": "Ba2CuAg", "space_group": "R3m", "property": "one free layer's structure and bands, and the energy to peel it off the crystal", "method": {"name": "r²SCAN+rVV10", "program": "dft", "known_error": "In our tests its exfoliation energies lay within the wide scatter of measurements for three crystals and 35% under the one measurement for a fourth, and of gapless layers only graphene has been compared, whose work function it put 0.3 eV too low."}, "notes": ["The layer's values leave out spin–orbit coupling.", "The layer was relaxed with about 14 Å of vacuum between its images, keeping its symmetry, and wasn't tested for distortions or unstable vibrations. Its cell is converged to about 0.3% by its stress, with any steps made between relaxations in fixed cells.", "The space group and the ground state are the bulk crystal's, as are the sizes of the errors in the later notes, though their warnings about the method hold for the layer too."], "caution": "Some of these results are doubtful; see the notes after them.", "values": {"exfoliation_energy_meV_per_Å2": 37.8, "exfoliation_energy_meV_per_atom": 174, "layer_band_gap_eV": 0.0, "layer_states_at_fermi_level_per_eV_per_atom": 0.94, "layer_work_function_eV": 2.81, "layer_magnetic_order": "none", "layer_thickness_between_outermost_nuclei_Å": 4.18, "layer_strain_when_freed_percent": -0.4, "layer_spacing_in_the_crystal_Å": 8.23, "shortest_contact_between_layers_Å": 4.85}, "structure": {"free_layer": {"layer_group_in_its_standard_setting": "p-6m2", "cell": {"a": 4.59, "b": 4.59, "gamma": 120.0}, "columns": ["element", "x", "y", "height_Å"], "atoms": [["Ba", 0.0, 0.0, -2.092], ["Ba", 0.0, 0.0, 2.092], ["Cu", 0.3333, 0.6667, 0.0], ["Ag", 0.6667, 0.3333, 0.0]], "relaxed_in": "r²SCAN+rVV10"}, "bulk_crystal": {"cell": {"a": 4.61, "c": 24.704}, "sites": [["Ba", "3a", 0, 0, 0], ["Ba", "3a", 0, 0, 0.1694], ["Cu", "3a", 0, 0, 0.4178], ["Ag", "3a", 0, 0, 0.7515]], "relaxed_in": "r²SCAN+rVV10", "starting_structure": "a calculated one from the Alexandria database"}}, "ground_state": {"method": "r²SCAN+rVV10", "program": "dft", "energy_above_hull_meV_per_atom": 27, "magnetic_order": "none"}, "notes_on_the_results": {"notes": ["Those differ slightly, which adds to the error of any difference between the runs, and can by itself fail a check.", "The shortest contact between the crystal's layers is Ba–Ba, which may be partly a chemical bond, unlike those in the van der Waals crystals of our tests."]}, "run_times": {"this_property": ["r²SCAN+rVV10 single point (4 atoms, 1,152 k-points): 55 s on 4 vCPUs (AMD EPYC).", "r²SCAN+rVV10 single point (4 atoms, 1,152 k-points): 23 s on 16 vCPUs (AMD EPYC).", "r²SCAN+rVV10 single point, 4 runs (4 atoms, 144 k-points, cell with vacuum): from 24 s to 75 s (spin-polarised) on 4 vCPUs (AMD EPYC), summing to 3.3 min.", "r²SCAN+rVV10 relaxation in a fixed cell, 3 runs (4 atoms, 144 k-points, cell with vacuum, 3 steps): 47 to 64 s each on 4 vCPUs (AMD EPYC), summing to 2.9 min.", "r²SCAN+rVV10 single point with band energies (4 atoms, 144 k-points, bands at 78 k-points, cell with vacuum): 37 s on 4 vCPUs (AMD EPYC).", "Together these used 37 vCPU-minutes."]}}